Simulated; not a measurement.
{"property": "capture of carriers at a defect's level", "host": "bixbyite In₂O₃", "formula": "In2O3", "space_group": "Ia-3", "defect": "Hg on a site of In", "symbol": "Hg_In", "level": "(0/-1)", "lies_on": "site 2 of In's 2 kinds (6 O at a mean 2.19 Å in the crystal)", "series": ["Capture at the levels of Hg_In in bixbyite In₂O₃", "Capture at the (0/-1) level of Hg_In in bixbyite In₂O₃, alone and with a neighbouring defect", "Capture at the (0/-1) level of defects on a site of In in bixbyite In₂O₃", "Capture at the (0/-1) level of Hg on a cation's site, in several hosts"], "method": "Every value is calculated by DFT, and not measured, in our plane-wave PAW DFT code. Each is under its method's name: the screened hybrid HSE06; DD-r²SCAN, which is r²SCAN with a share of 1/ε∞ = 0.232 of unscreened exact exchange; the middle-range hybrid HISS; or plain r²SCAN, whose gap is too narrow. The cell has 160 sites, on r²SCAN's lattice, with one mean-value k-point and smooth cutoffs centred on 510 eV (HSE06 and HISS) and 540 eV (DD-r²SCAN and r²SCAN). Each charge's start came from a search of many sites, shapes and spins in r²SCAN and HSE06. HSE06 relaxed those starts. To find two states that a downhill path joins, one charge's structure is then given the other charge and relaxed. Each method relaxed both states at those spins, and followed each along the line through the minima, with closed shells kept unpolarised. Lower electronic states were searched for at both minima's structures, and not at the other points. The points take a looser SCF tolerance than the default, which moved a test's energy by under 0.2 meV. Where the carrier leaves its orbital on the defect, the difference of the two curves is extended as a straight line. Levels have Kumagai and Oba's correction (Phys. Rev. B 89, 195205), and count from that method's own band edges. The ions beyond the cell are added, as a second vibration that a point charge displaces, to the relaxation energies, Huang–Rhys factors, light, barriers and cross-sections. Cross-sections follow Alkauskas, Yan and Van de Walle (Phys. Rev. B 90, 075202), on each method's anharmonic curves. All take HSE06's electron–phonon coupling with the bands within 26 meV of the edge, uncorrected for the cell's charge, and a point charge's Sommerfeld factor at HSE06's harmonic mean mass. That analysis is by our own code. There is no spin–orbit coupling, dispersion term, vibrational entropy or narrowing of the gap by vibrations.", "lab_check": {"result": "This kind missed most of the marks that were set before it was compared with measurements. Only its levels passed. The figures are HSE06's, mostly for Si, Ge and GaN, and no gate oxide or silicon nitride was checked.", "levels": "Passed in HSE06 and DD-r²SCAN, and missed in the other two. 55 of 57 were found, and missed by 0.13 eV on average (10% of the gap), and by up to 0.67. DD-r²SCAN's missed by 0.13, HISS's by 0.18 and r²SCAN's by 0.28. Differences within a host missed by 0.14 eV, which is 90% of their mean size, though those over 0.2 eV had the right sign in 93% of pairs. The only three in oxides (Ga₂O₃ and ZnO) were all about 0.4 eV too shallow (34 to 71% of their depth). HSE06's gaps of GaN and AlN are 8% too narrow, and the other hybrids' 5 to 16% too wide. Oxides' gaps may be further off.", "relaxation_energies": "Missed. 20 were too large by 0.17 eV on average (53% of the measured mean), as an offset and not a factor, and the other hybrids' were larger still. In GaN about 0.07 eV of that comes from how the measured ones are defined. Changes within a host were good to 28%, and those over 0.1 eV had the right sign in 96% of pairs. Ten phonon energies were 37% too low, largely as they leave out the ions beyond the cell.", "light": "Missed. All 16 energies were too low, by 0.45 eV on average (17%; DD-r²SCAN's missed by 12% and HISS's by 11%) and by up to 1.3 in ZnO, though changes over 0.2 eV within a host all had the right sign. Ten widths in GaN were within 11% on average, but their order was unreliable.", "cross_sections": "Missed badly. 30 of 44 got a value. The 16 that release under three times their relaxation energy were off by a median factor of 10, and by up to 10⁵. The other 14 were off by a median factor of about 6,000, and by up to 10¹⁰ or more, nearly all too low, as were all 7 at attractive centres.", "barriers": "Missed. The cross-sections' own had a value for only 11, which missed by 0.02 eV on average, or as much as their size. Of the 16 classical barriers on the curves, 8 were under 0.1 eV, and the rest were 0.12 to 2.3 eV. So a high barrier or a small cross-section here doesn't show that the real capture is slow."}, "known_error": "A random sample, of 69 levels of 25 defects, was repeated in HSE06 in a cell about twice as large, at one k-point. In gaps over 2 eV the levels moved by 0.3% of the gap on average, the relaxation energies by 1.5% of their mean and the barriers by 5% of theirs. In narrower gaps those were 1.3%, 7% and 27%, the last mostly in a few cases. Cross-sections typically moved under twofold, but at worst by over 10⁵ (in Ge). By the later, fuller set of those repeats, about one in nine distances between the minima, and one in seven Huang–Rhys factors, moved by 10% or more. Searching 26 crossings in all coordinates changed their barriers by about 20% of their mean, and lowered 5 by over 0.1 eV. In a small cell, VASP's HSE06 repeated 172 sums of the two relaxation energies to 0.3% of their mean in the wider gaps, and to 0.5% in the narrower. In one more it ended in another electronic state, and was 55% higher. A barrier that rests on an extended curve is rough. Searching 47 defects again, with three times the random moves, found a state that was over 0.1 eV lower at 5 of their 154 stable charges (3%), all in oxides.", "definitions": "Q is the mass-weighted distance along the straight line from the higher charge's minimum (x = 0) to the lower's (x = 1). A charge's relaxation energy is its energy at the other's structure above its own minimum. Its phonon energy is from the cell's curvature along Q about that minimum, and its Huang–Rhys factor counts the phonons in its relaxation. A barrier on the curves is the least classical energy at which the two states meet, with the carrier at its band's edge. Tunnelling or a crossing off the line can make a real activation energy far lower, and a repulsive centre's field adds to it. Marcus's is (released − λ)²/4λ, for the mean relaxation energy λ, where the two are within twofold. A capture is inverted if it releases more than the final charge's relaxation energy. Light's energies are vertical ones, between the level and that band's edge. They're given where they lie in the gap and both charges keep the carrier on the defect, and don't show that it glows. A width is at half height, for a Gaussian. It takes one vibration along the line for all those in the cell, and so is narrower than they would give wherever soft and stiff ones both take part. A cross-section is for direct capture by many phonons alone, into one final structure, and is the coefficient over √(3kT/m), with the density-of-states mass. It leaves out capture through excited or hydrogen-like states, other vibrations, Auger capture and light, so a real one can be far larger. The carrier is taken to be in its band, though many oxides trap holes by themselves. A host's atom between the sites, with an empty site beside it, has sometimes just swung aside by about 1 Å, with its bonds whole. A small v is a vacancy.", "notes_with_values_in_HSE06_unless_they_name_another_method": ["In this host HSE06 traps a hole with no defect, about 0.12 eV from its band's edge. So a defect binds one only by as much as its level is deeper than that."], "band_gap_eV": {"HSE06": 2.6, "DD-r²SCAN": 3.52, "HISS": 3.55, "r²SCAN": 1.67}, "level_above_valence_band_eV": {"HSE06": 1.54, "DD-r²SCAN": 1.96, "HISS": 1.86, "r²SCAN": 1.1}, "distance_between_the_minima_u½Å": {"HSE06": 2.06, "DD-r²SCAN": 2.08, "HISS": 2.17, "r²SCAN": 1.88}, "longest_move_of_an_atom_Å": {"HSE06": 0.18, "DD-r²SCAN": 0.18, "HISS": 0.2, "r²SCAN": 0.17}, "part_of_each_relaxation_energy_from_ions_beyond_the_cell_eV": 0.22, "states": [{"charge": 0, "net_spin_μB": 1, "structure_in_HSE06": "One Hg lies on a 6-fold site of In, with 6 O at 2.12 to 2.46 Å.", "relaxation_energy_eV": {"HSE06": 0.77, "DD-r²SCAN": 0.81, "HISS": 0.9, "r²SCAN": 0.64}, "phonon_energy_meV": {"HSE06": 35, "DD-r²SCAN": 36, "HISS": 38, "r²SCAN": 34}, "Huang_Rhys_factor": {"HSE06": 19.0, "DD-r²SCAN": 19.0, "HISS": 21.0, "r²SCAN": 15.0}}, {"charge": -1, "net_spin_μB": 0, "structure_in_HSE06": "One Hg lies on a 6-fold site of In, with 6 O at 2.25 to 2.41 Å.", "relaxation_energy_eV": {"HSE06": 0.89, "DD-r²SCAN": 0.94, "HISS": 1.05, "r²SCAN": 0.75}, "phonon_energy_meV": {"HSE06": 35, "DD-r²SCAN": 35, "HISS": 36, "r²SCAN": 34}, "Huang_Rhys_factor": {"HSE06": 23.0, "DD-r²SCAN": 24.0, "HISS": 26.0, "r²SCAN": 19.0}}], "electron_capture": {"reaction": "Hg_In(0) + e⁻ → Hg_In(-1)", "centre": "neutral", "energy_released_eV": {"HSE06": 1.06, "DD-r²SCAN": 1.56, "HISS": 1.69, "r²SCAN": 0.57}, "barrier_on_the_curves_eV": {"HSE06": 0.01, "DD-r²SCAN": 0.09, "HISS": 0.08, "r²SCAN": 0.01}, "Marcus's_barrier_eV": {"HSE06": 0.02, "DD-r²SCAN": 0.13, "HISS": 0.13, "r²SCAN": 0.01}, "emitted_light_eV": {"HSE06": 0.17, "DD-r²SCAN": 0.62, "HISS": 0.63}, "absorbed_light_that_frees_the_carrier_eV": {"HSE06": 1.83, "DD-r²SCAN": 2.37, "HISS": 2.59, "r²SCAN": 1.21}, "doubts_on_the_cross_section": "The coupling along the line is very weak, as it is where symmetry forbids it, so other vibrations, or a band just past the edge, may carry the capture.", "direct_multiphonon_cross_section_at_300_K_cm²": {"HSE06": 4.5e-20, "DD-r²SCAN": 6.1e-21, "HISS": 6.7e-21, "r²SCAN": 2.9e-20}, "its_range_among_the_hybrids_in_decades": 0.9, "in_HSE06": {"coupling_eV_per_u½Å": 0.0001, "coupling_taken_at": "Hg_In(-1)", "Sommerfeld_factor_at_300_K": 1.0, "coefficient_at_300_K_cm³_per_s": 1.1e-12, "cross_section_cm²": {"150 K": 6.7e-20, "450 K": 3.4e-20}, "its_activation_energy_near_300_K_eV": -0.02}}, "hole_capture": {"reaction": "Hg_In(-1) + h⁺ → Hg_In(0)", "centre": "attractive", "energy_released_eV": {"HSE06": 1.54, "DD-r²SCAN": 1.96, "HISS": 1.86, "r²SCAN": 1.1}, "barrier_rests_on_an_extended_curve_in": "HSE06, DD-r²SCAN, HISS and r²SCAN", "Marcus's_barrier_eV": {"HSE06": 0.15, "DD-r²SCAN": 0.33, "HISS": 0.2, "r²SCAN": 0.06}, "emitted_light_eV": {"HSE06": 0.78, "DD-r²SCAN": 1.15, "HISS": 0.96, "r²SCAN": 0.46}, "its_width_at_0_K_eV": {"HSE06": 0.41, "DD-r²SCAN": 0.42, "HISS": 0.44}, "absorbed_light_that_frees_the_carrier_eV": {"HSE06": 2.44, "DD-r²SCAN": 2.9, "HISS": 2.91}, "doubts_on_the_cross_section": "An attractive centre often captures much faster through its hydrogen-like states.", "direct_multiphonon_cross_section_at_300_K_cm²": {"HSE06": 2.7e-16, "DD-r²SCAN": 9.1e-19, "HISS": 4.4e-17, "r²SCAN": 7.8e-15}, "its_range_among_the_hybrids_in_decades": 2.5, "in_HSE06": {"coupling_eV_per_u½Å": 0.0088, "coupling_taken_at": "Hg_In(0)", "Sommerfeld_factor_at_300_K": 33.0, "coefficient_at_300_K_cm³_per_s": 1.4e-09, "cross_section_cm²": {"150 K": 1.8e-16, "450 K": 5.3e-16}, "its_activation_energy_near_300_K_eV": 0.04}}, "agreement_between_methods": {"the_level_lies": {"in the gap's upper half": "HSE06, DD-r²SCAN, HISS and r²SCAN"}, "the_lower_barrier_on_the_curves_is": {"the electron's": "HSE06, DD-r²SCAN, HISS and r²SCAN"}, "the_electron's_capture_is": {"inverted": "HSE06, DD-r²SCAN and HISS", "not inverted": "r²SCAN"}, "the_hole's_capture_is": {"inverted": "HSE06, DD-r²SCAN, HISS and r²SCAN"}, "range_of_λ_among_the_hybrids_as_percent_of_its_mean": 16}, "atoms_in_HSE06": {"orbital_that_takes_the_carrier": "By Löwdin's projections at x = 0.5 and one k-point, which can make like atoms differ, it has 19% on Hg1 (mostly d), 19% on O1 (mostly p), 18% on O2 (mostly p), 15% on O3 (mostly p) and 14% on O4 (mostly p), and 2% on the half of the atoms that is furthest from the defect.", "bonds_and_near_distances_that_change_most_Å_from_0_to_-1": ["O1–O2 3.03 → 3.19", "O3–Hg1 2.236 → 2.388", "O4–Hg1 2.238 → 2.386", "O2–O3 2.80 → 2.94", "O1–O4 2.80 → 2.94", "O1–Hg1 2.118 → 2.248", "O2–Hg1 2.118 → 2.246", "In2–O1 2.213 → 2.141", "In1–O2 2.213 → 2.141"], "columns": "atom | place at x = 0, in Å from the defect's middle | move to x = 1, in Å | moments at x = 0 and 1, in μB | Bader charges likewise", "nearest_atoms": ["Hg1 | 0.00 0.00 0.00 | 0.00 0.00 -0.05 | 0.22 0.00 | 1.27 1.10", "O1 | 1.00 1.14 1.48 | 0.05 0.06 0.05 | 0.20 0.00 | -1.15 -1.26", "O2 | -1.00 -1.14 1.48 | -0.05 -0.06 0.05 | 0.20 0.00 | -1.15 -1.26", "O3 | -1.40 -1.18 -1.29 | -0.13 -0.10 -0.09 | 0.16 0.00 | -1.19 -1.28", "O4 | 1.40 1.17 -1.29 | 0.12 0.10 -0.08 | 0.16 0.00 | -1.19 -1.28", "O5 | -1.45 1.72 -0.99 | 0.02 -0.03 0.00 | -0.01 0.00 | -1.28 -1.27", "O6 | 1.45 -1.72 -0.99 | -0.02 0.03 0.00 | -0.01 0.00 | -1.28 -1.27", "In1 | -2.57 -0.33 2.81 | 0.02 -0.02 -0.01 | 0.00 0.00 | 1.97 1.97", "In2 | 2.57 0.33 2.81 | -0.02 0.02 -0.01 | 0.00 0.00 | 1.97 1.97"]}, "curves_in_HSE06": {"columns": "x | Q in u½Å | the cell's energy in eV above its own minimum, of Hg_In(0) | of Hg_In(-1). Brackets mark a point that the curve leaves out, as one charge's electrons are changing their state there or before it, and a dash one that wasn't obtained.", "points": ["-1.77 | -3.64 | 2.594 | –", "-1.35 | -2.77 | 1.427 | (3.606)", "-0.92 | -1.90 | 0.626 | (2.628)", "-0.48 | -0.99 | 0.160 | 1.555", "0.00 | 0.00 | 0.000 | 0.672", "0.25 | 0.51 | 0.038 | 0.368", "0.50 | 1.03 | 0.147 | 0.159", "0.75 | 1.54 | 0.319 | 0.039", "1.00 | 2.06 | 0.546 | 0.000", "1.47 | 3.03 | 1.102 | 0.129", "2.02 | 4.16 | (1.870) | 0.582", "2.61 | 5.37 | – | 1.384", "3.25 | 6.68 | – | 2.588"]}, "host_crystal": {"primitive_cell_Å": ["5.0785 5.0785 5.0785", "5.0785 -5.0785 -5.0785", "-5.0785 5.0785 -5.0785"], "supercell_matrix": [[-1, 1, 0], [-1, -1, -2], [-1, -2, -1]], "nearest_image_Å": 14.4, "means_over_directions_in_r²SCAN": {"optical_permittivity": 4.31, "static_permittivity": 10.5, "mean_longitudinal_optical_phonon_meV": 70}, "masses_of_one_band_and_valley_in_HSE06": {"electron": {"density_of_states": 0.22, "harmonic_mean": 0.22}, "hole": {"density_of_states": 5.0, "harmonic_mean": 4.4}}}, "run_times": ["HSE06 relaxation and search for lower electronic states in our DFT code, 3 runs (160 atoms): 23 to 39 s each on one H100.", "HSE06 in our DFT code: both charges' relaxations, the points of both curves, and the searches for lower electronic states (160 atoms): 189 s on one H100.", "HSE06 relaxation of the perfect supercell, and band edges in the primitive cell, in our DFT code (160 atoms): 18 s on one H200.", "HSE06 electron–phonon couplings with the band edges in our DFT code (160 atoms): 236 s on one H100.", "DD-r²SCAN in our DFT code: both charges' relaxations, the points of both curves, and the searches for lower electronic states (160 atoms): 238 s on one H100.", "DD-r²SCAN relaxation of the perfect supercell, and band edges in the primitive cell, in our DFT code (160 atoms): 17 s on one H100.", "HISS in our DFT code: both charges' relaxations, the points of both curves, and the searches for lower electronic states (160 atoms): 237 s on one H100.", "HISS relaxation of the perfect supercell, and band edges in the primitive cell, in our DFT code (160 atoms): 38 s on one H200.", "r²SCAN in our DFT code: both charges' relaxations, the points of both curves, and the searches for lower electronic states (160 atoms): 947 s on 32 vCPUs (AMD EPYC 9755).", "r²SCAN relaxation of the perfect supercell, and band edges in the primitive cell, in our DFT code (160 atoms): 28 s on 32 vCPUs (AMD EPYC)."]}